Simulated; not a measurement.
{"formula": "C14H8S4", "space_group": "Cc", "property": "orbital make-up of the electronic states", "method": {"name": "r²SCAN+rVV10, with Löwdin's projections of the states", "program": "our DFT code", "known_error": "In our tests on 61 crystals, our DFT code and VASP agreed within 0.05 eV on a centre and 1 point on a share nine times in ten, but another choice of orbitals often changes a share by 10 to 60% of itself, and typically moves a centre by 0.1 eV, or by 0.3 for an early metal's d and 0.7 for a metal's p."}, "notes": ["Our DFT code projects the states on free atoms' orbitals, made orthogonal by Löwdin's method, and our own script averages over energy, so counts and shares are approximate.", "A shell's centre is the mean energy of the middle 80% of its filled states, over all its element's atoms, and its marks are the means around their 10% and 90% points. Its count includes its share of the bonds, so a formally empty shell has one too.", "Energies are from the valence-band top, and states are counted down to −12 eV, or −17 for C 2p and S 3p. A shell may have gaps between its marks, so its centre is a mean and needn't be a level. Weight in a distant band can pull a mark far out, and the centre too.", "The shares of the highest filled and the lowest empty state are means over any states that are degenerate with them. Those within 0.3 eV can differ, since a flatter band nearby can outweigh that state.", "The rest of the states lies in shells that aren't named, such as most elements' outer s, or in no orbital, as between the atoms.", "The remaining notes are on the crystal's structure and ground state.", "In a crystal of molecules, the gap in r²SCAN+rVV10 was typically 35 to 45% narrower than by G₀W₀ in our tests."], "structure": {"cell": {"a": 15.15, "b": 11.358, "c": 7.718, "beta": 112.62}, "sites": [["C", "4a", 0, 0.0125, 0], ["C", "4a", 0.0096, 0.4248, 0.5341], ["C", "4a", 0.0263, 0.3132, 0.6181], ["C", "4a", 0.0313, 0.2395, 0.1539], ["C", "4a", 0.0898, 0.0647, 0.0547], ["C", "4a", 0.1054, 0.1774, 0.1313], ["C", "4a", 0.1823, 0.3693, 0.5737], ["C", "4a", 0.268, 0.366, 0.5576], ["C", "4a", 0.3487, 0.0802, 0.0201], ["C", "4a", 0.3652, 0.1909, 0.1037], ["C", "4a", 0.4209, 0.0215, 0.9859], ["C", "4a", 0.426, 0.4264, 0.5245], ["C", "4a", 0.4418, 0.3126, 0.6009], ["C", "4a", 0.4542, 0.2443, 0.1547], ["H", "4a", 0.0437, 0.3271, 0.2142], ["H", "4a", 0.1473, 0.0155, 0.038], ["H", "4a", 0.1753, 0.2181, 0.1755], ["H", "4a", 0.2792, 0.0387, 0.9793], ["H", "4a", 0.3087, 0.2376, 0.1283], ["H", "4a", 0.408, 0.0642, 0.4193], ["H", "4a", 0.4673, 0.33, 0.2214], ["H", "4a", 0.4881, 0.4247, 0.9405], ["S", "4a", 0.1063, 0.4917, 0.5025], ["S", "4a", 0.1414, 0.2557, 0.6781], ["S", "4a", 0.3116, 0.4847, 0.4681], ["S", "4a", 0.3447, 0.2441, 0.6284]], "relaxed_in": "r²SCAN+rVV10", "starting_structure": "a measured one from the Crystallography Open Database"}, "values": {"filled_shells": {"C 2p": {"electrons_per_atom": 3.1, "centre_eV": null, "lower_mark_eV": null, "upper_mark_eV": -2.5}, "H 1s": {"electrons_per_atom": 0.7, "centre_eV": -7.12, "lower_mark_eV": -11.1, "upper_mark_eV": -4.6}, "S 3p": {"electrons_per_atom": 3.9, "centre_eV": -4.79, "lower_mark_eV": -9.1, "upper_mark_eV": -1.3}}, "shares_within_0.3_eV_of_the_valence_band_top_percent": {"S 3p": 57, "C 2p": 40, "the rest": 2}, "shares_within_0.3_eV_of_the_conduction_band_bottom_percent": {"S 3p": 38, "C 2p": 31, "H 1s": 3, "the rest": 28}, "shares_of_the_highest_filled_state_percent": {"S 3p": 56, "C 2p": 42, "the rest": 2}, "shares_of_the_lowest_empty_state_percent": {"S 3p": 35, "C 2p": 34, "H 1s": 3, "the rest": 27}}, "ground_state": {"method": "r²SCAN+rVV10", "program": "our DFT code", "energy_above_hull_meV_per_atom": 199, "magnetic_order": "none"}, "notes_on_the_results": {"notes": ["Part of C 2p lies far down, among the s bands, which pull its lower mark down to −13.0 eV, and can pull its centre too, which comes out at −6.71 eV, so neither is given as a value.", "The remaining notes are on the crystal's structure and ground state.", "Its volume ends 6% smaller than in the measured structure from which it began. The calculation leaves out thermal and zero-point expansion."]}, "run_times": {"this_property": ["Our DFT code, r²SCAN+rVV10 single point with density of states (52 atoms, 36 k-points, 392-point k-mesh for the density of states): 3.0 min on 16 vCPUs (AMD EPYC)."]}}